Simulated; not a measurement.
{"formula": "Cr2(PO4)Br", "space_group": "P2_1/c", "property": "infrared spectrum", "method": {"name": "r²SCAN+U (U = 1 eV on Cr), from the harmonic vibrations at Γ and the Born charges, with those charges from Berry phases, and with the electronic permittivity in HSE06", "program": "dft", "known_error": "In our tests of r²SCAN on 200 measured infrared and Raman lines of 41 crystals, half of the frequencies were within 1.6% and nine in ten within 7%, soft ones worst, but no intensity was compared with a measurement; none of those tests was on a magnet."}, "notes": ["In our tests HSE06's electronic permittivity was 5% below the measured one in MnO, and 7 to 25% below PBEsol+U's in four oxides.", "By symmetry, the optical modes are 24Ag + 24Bg, seen in Raman spectra alone; and 23Au + 22Bu, seen in infrared spectra alone.", "Only a few kinds of bond are examined in naming a mode's motion, so it may also stretch others.", "The magnetic order has less symmetry than the atoms, and the modes are averaged over its domains, so any splitting that it causes is left out.", "The lines are at their harmonic, transverse frequencies. Stability away from Γ wasn't calculated. Intensities are areas, averaged over directions and for a mole of the formula as it's written. A relative one has the largest as 100, and is null where symmetry forbids the line. Brackets give the direction of the field that is absorbed. Only the main shares of the kinetic energy are given.", "The remaining notes are on the crystal's structure and ground state.", "In our tests on oxides, the gap in r²SCAN with a U missed measured ones by 0.5 eV on average, and was about as often too wide as too narrow.", "r²SCAN+U can choose the wrong magnetic order, or give one to a crystal that really has none."], "caution": "Some of these results are doubtful; see the notes after them.", "structure": {"cell": {"a": 6.405, "b": 11.63, "c": 6.228, "beta": 90.7}, "sites": [["Cr", "4e", 0.031, 0.103, 0.1529], ["Cr", "4e", 0.3569, 0.6125, 0.9952], ["P", "4e", 0.1435, 0.1284, 0.634], ["O", "4e", 0.0418, 0.6164, 0.0298], ["O", "4e", 0.0853, 0.0612, 0.8396], ["O", "4e", 0.189, 0.2519, 0.6813], ["O", "4e", 0.3346, 0.0665, 0.5311], ["Br", "4e", 0.3742, 0.6658, 0.5018]], "relaxed_in": "r²SCAN+U (U = 1 eV on Cr)", "starting_structure": "a calculated one from the Materials Project"}, "values": {"infrared_active_lines": 45, "strongest_line_cm-1": 931, "its_intensity_km_per_mol": 888, "total_intensity_km_per_mol": 4945, "highest_polar_longitudinal_frequency_cm-1": 1222, "lines": [{"frequency_cm-1": 33, "symmetry": "Ag", "relative_intensity": null, "raman_active": true, "kinetic_energy": "Br 97%"}, {"frequency_cm-1": 43, "symmetry": "Bu (⊥ b)", "relative_intensity": 6, "raman_active": false, "kinetic_energy": "Br 70%, Cr 21%"}, {"frequency_cm-1": 62, "symmetry": "Au (∥ b)", "relative_intensity": 0, "raman_active": false, "kinetic_energy": "Cr 74%, O 16%"}, {"frequency_cm-1": 78, "symmetry": "Au (∥ b)", "relative_intensity": 0, "raman_active": false, "kinetic_energy": "Br 40%, Cr 40%"}, {"frequency_cm-1": 80, "symmetry": "Bg", "relative_intensity": null, "raman_active": true, "kinetic_energy": "Cr 74%, Br 24%"}, {"frequency_cm-1": 80, "symmetry": "Ag", "relative_intensity": null, "raman_active": true, "kinetic_energy": "Br 59%, Cr 29%"}, {"frequency_cm-1": 88, "symmetry": "Ag", "relative_intensity": null, "raman_active": true, "kinetic_energy": "Cr 82%"}, {"frequency_cm-1": 90, "symmetry": "Au (∥ b)", "relative_intensity": 0, "raman_active": false, "kinetic_energy": "Br 44%, Cr 30%, O 17%"}, {"frequency_cm-1": 91, "symmetry": "Bu (⊥ b)", "relative_intensity": 0, "raman_active": false, "kinetic_energy": "Br 57%, Cr 31%"}, {"frequency_cm-1": 92, "symmetry": "Bg", "relative_intensity": null, "raman_active": true, "kinetic_energy": "Br 89%"}, {"frequency_cm-1": 101, "symmetry": "Au (∥ b)", "relative_intensity": 0, "raman_active": false, "kinetic_energy": "Br 74%, Cr 16%"}, {"frequency_cm-1": 103, "symmetry": "Bg", "relative_intensity": null, "raman_active": true, "kinetic_energy": "Br 67%, Cr 30%"}, {"frequency_cm-1": 110, "symmetry": "Bu (⊥ b)", "relative_intensity": 0, "raman_active": false, "kinetic_energy": "Cr 53%, Br 26%, O 16%"}, {"frequency_cm-1": 113, "symmetry": "Ag", "relative_intensity": null, "raman_active": true, "kinetic_energy": "Br 66%, Cr 30%"}, {"frequency_cm-1": 113, "symmetry": "Bg", "relative_intensity": null, "raman_active": true, "kinetic_energy": "Br 70%, Cr 25%"}, {"frequency_cm-1": 123, "symmetry": "Au (∥ b)", "relative_intensity": 0, "raman_active": false, "kinetic_energy": "Br 38%, Cr 37%, O 21%"}, {"frequency_cm-1": 133, "symmetry": "Ag", "relative_intensity": null, "raman_active": true, "kinetic_energy": "Cr 39%, Br 26%, O 25%"}, {"frequency_cm-1": 134, "symmetry": "Bu (⊥ b)", "relative_intensity": 1, "raman_active": false, "kinetic_energy": "Br 42%, Cr 37%"}, {"frequency_cm-1": 137, "symmetry": "Bg", "relative_intensity": null, "raman_active": true, "kinetic_energy": "Cr 69%, Br 30%"}, {"frequency_cm-1": 137, "symmetry": "Au (∥ b)", "relative_intensity": 1, "raman_active": false, "kinetic_energy": "Cr 48%, Br 42%"}, {"frequency_cm-1": 142, "symmetry": "Bu (⊥ b)", "relative_intensity": 4, "raman_active": false, "kinetic_energy": "Cr 64%, O 18%, Br 17%"}, {"frequency_cm-1": 147, "symmetry": "Ag", "relative_intensity": null, "raman_active": true, "kinetic_energy": "Cr 56%, Br 19%, O 18%"}, {"frequency_cm-1": 152, "symmetry": "Au (∥ b)", "relative_intensity": 0, "raman_active": false, "kinetic_energy": "Cr 61%, O 20%"}, {"frequency_cm-1": 163, "symmetry": "Bg", "relative_intensity": null, "raman_active": true, "kinetic_energy": "Cr 39%, O 38%, P 20%", "motion": "shifts PO₄ groups"}, {"frequency_cm-1": 163, "symmetry": "Ag", "relative_intensity": null, "raman_active": true, "kinetic_energy": "Cr 55%, O 32%"}, {"frequency_cm-1": 166, "symmetry": "Bu (⊥ b)", "relative_intensity": 2, "raman_active": false, "kinetic_energy": "Cr 52%, O 43%"}, {"frequency_cm-1": 174, "symmetry": "Bg", "relative_intensity": null, "raman_active": true, "kinetic_energy": "Cr 64%, O 29%"}, {"frequency_cm-1": 175, "symmetry": "Ag", "relative_intensity": null, "raman_active": true, "kinetic_energy": "Cr 52%, O 26%"}, {"frequency_cm-1": 179, "symmetry": "Bu (⊥ b)", "relative_intensity": 0, "raman_active": false, "kinetic_energy": "Cr 37%, O 29%, Br 24%"}, {"frequency_cm-1": 189, "symmetry": "Bg", "relative_intensity": null, "raman_active": true, "kinetic_energy": "O 63%, P 19%, Cr 18%"}, {"frequency_cm-1": 190, "symmetry": "Au (∥ b)", "relative_intensity": 0, "raman_active": false, "kinetic_energy": "O 41%, Cr 36%, Br 19%"}, {"frequency_cm-1": 205, "symmetry": "Ag", "relative_intensity": null, "raman_active": true, "kinetic_energy": "O 94%", "motion": "turns PO₄ groups"}, {"frequency_cm-1": 212, "symmetry": "Au (∥ b)", "relative_intensity": 0, "raman_active": false, "kinetic_energy": "O 81%", "motion": "turns PO₄ groups"}, {"frequency_cm-1": 220, "symmetry": "Bu (⊥ b)", "relative_intensity": 0, "raman_active": false, "kinetic_energy": "O 79%, Cr 15%", "motion": "turns PO₄ groups"}, {"frequency_cm-1": 223, "symmetry": "Bg", "relative_intensity": null, "raman_active": true, "kinetic_energy": "O 73%, Cr 21%", "motion": "turns PO₄ groups"}, {"frequency_cm-1": 230, "symmetry": "Ag", "relative_intensity": null, "raman_active": true, "kinetic_energy": "O 52%, Cr 35%"}, {"frequency_cm-1": 241, "symmetry": "Au (∥ b)", "relative_intensity": 9, "raman_active": false, "kinetic_energy": "O 58%, Cr 34%"}, {"frequency_cm-1": 242, "symmetry": "Bg", "relative_intensity": null, "raman_active": true, "kinetic_energy": "O 80%"}, {"frequency_cm-1": 247, "symmetry": "Ag", "relative_intensity": null, "raman_active": true, "kinetic_energy": "O 49%, Cr 40%"}, {"frequency_cm-1": 248, "symmetry": "Bg", "relative_intensity": null, "raman_active": true, "kinetic_energy": "Cr 50%, O 33%"}, {"frequency_cm-1": 255, "symmetry": "Bu (⊥ b)", "relative_intensity": 6, "raman_active": false, "kinetic_energy": "O 77%, Cr 23%", "motion": "turns PO₄ groups"}, {"frequency_cm-1": 270, "symmetry": "Ag", "relative_intensity": null, "raman_active": true, "kinetic_energy": "O 58%, Cr 35%"}, {"frequency_cm-1": 271, "symmetry": "Au (∥ b)", "relative_intensity": 0, "raman_active": false, "kinetic_energy": "O 71%, Cr 24%"}, {"frequency_cm-1": 279, "symmetry": "Bg", "relative_intensity": null, "raman_active": true, "kinetic_energy": "Cr 64%, O 30%"}, {"frequency_cm-1": 305, "symmetry": "Bu (⊥ b)", "relative_intensity": 2, "raman_active": false, "kinetic_energy": "Cr 59%, O 28%"}, {"frequency_cm-1": 314, "symmetry": "Ag", "relative_intensity": null, "raman_active": true, "kinetic_energy": "Cr 58%, O 38%"}, {"frequency_cm-1": 316, "symmetry": "Au (∥ b)", "relative_intensity": 2, "raman_active": false, "kinetic_energy": "Cr 50%, O 46%"}, {"frequency_cm-1": 318, "symmetry": "Bu (⊥ b)", "relative_intensity": 23, "raman_active": false, "kinetic_energy": "Cr 49%, O 45%"}, {"frequency_cm-1": 322, "symmetry": "Bg", "relative_intensity": null, "raman_active": true, "kinetic_energy": "Cr 51%, O 43%"}, {"frequency_cm-1": 374, "symmetry": "Bg", "relative_intensity": null, "raman_active": true, "kinetic_energy": "O 66%, Cr 24%", "motion": "stretches Cr–O"}, {"frequency_cm-1": 382, "symmetry": "Bu (⊥ b)", "relative_intensity": 3, "raman_active": false, "kinetic_energy": "O 62%, P 20%, Cr 18%", "motion": "stretches Cr–O"}, {"frequency_cm-1": 401, "symmetry": "Bu (⊥ b)", "relative_intensity": 6, "raman_active": false, "kinetic_energy": "O 78%", "motion": "bends PO₄ groups"}, {"frequency_cm-1": 402, "symmetry": "Ag", "relative_intensity": null, "raman_active": true, "kinetic_energy": "O 52%, Cr 37%", "motion": "stretches Cr–O"}, {"frequency_cm-1": 405, "symmetry": "Au (∥ b)", "relative_intensity": 2, "raman_active": false, "kinetic_energy": "O 83%", "motion": "bends PO₄ groups"}, {"frequency_cm-1": 410, "symmetry": "Ag", "relative_intensity": null, "raman_active": true, "kinetic_energy": "O 65%, Cr 23%", "motion": "stretches Cr–O"}, {"frequency_cm-1": 416, "symmetry": "Bg", "relative_intensity": null, "raman_active": true, "kinetic_energy": "O 51%, Cr 32%, P 17%", "motion": "stretches Cr–O"}, {"frequency_cm-1": 419, "symmetry": "Au (∥ b)", "relative_intensity": 5, "raman_active": false, "kinetic_energy": "O 43%, Cr 40%, P 17%", "motion": "stretches Cr–O"}, {"frequency_cm-1": 423, "symmetry": "Au (∥ b)", "relative_intensity": 25, "raman_active": false, "kinetic_energy": "O 62%, Cr 32%", "motion": "stretches Cr–O"}, {"frequency_cm-1": 426, "symmetry": "Bu (⊥ b)", "relative_intensity": 15, "raman_active": false, "kinetic_energy": "O 58%, Cr 32%", "motion": "stretches Cr–O"}, {"frequency_cm-1": 434, "symmetry": "Ag", "relative_intensity": null, "raman_active": true, "kinetic_energy": "O 88%", "motion": "bends PO₄ groups"}, {"frequency_cm-1": 438, "symmetry": "Bg", "relative_intensity": null, "raman_active": true, "kinetic_energy": "O 86%", "motion": "bends PO₄ groups"}, {"frequency_cm-1": 503, "symmetry": "Bg", "relative_intensity": null, "raman_active": true, "kinetic_energy": "O 95%", "motion": "bends PO₄ groups"}, {"frequency_cm-1": 514, "symmetry": "Ag", "relative_intensity": null, "raman_active": true, "kinetic_energy": "O 88%", "motion": "bends PO₄ groups"}, {"frequency_cm-1": 538, "symmetry": "Bu (⊥ b)", "relative_intensity": 2, "raman_active": false, "kinetic_energy": "O 88%", "motion": "bends PO₄ groups"}, {"frequency_cm-1": 545, "symmetry": "Au (∥ b)", "relative_intensity": 4, "raman_active": false, "kinetic_energy": "O 87%", "motion": "bends PO₄ groups"}, {"frequency_cm-1": 560, "symmetry": "Ag", "relative_intensity": null, "raman_active": true, "kinetic_energy": "O 64%, P 31%", "motion": "bends PO₄ groups"}, {"frequency_cm-1": 564, "symmetry": "Bu (⊥ b)", "relative_intensity": 5, "raman_active": false, "kinetic_energy": "O 67%, P 26%", "motion": "bends PO₄ groups"}, {"frequency_cm-1": 564, "symmetry": "Au (∥ b)", "relative_intensity": 8, "raman_active": false, "kinetic_energy": "O 65%, P 27%", "motion": "bends PO₄ groups"}, {"frequency_cm-1": 572, "symmetry": "Bg", "relative_intensity": null, "raman_active": true, "kinetic_energy": "O 67%, P 26%", "motion": "bends PO₄ groups"}, {"frequency_cm-1": 599, "symmetry": "Ag", "relative_intensity": null, "raman_active": true, "kinetic_energy": "O 74%, P 23%", "motion": "bends PO₄ groups"}, {"frequency_cm-1": 604, "symmetry": "Bg", "relative_intensity": null, "raman_active": true, "kinetic_energy": "O 77%, P 23%", "motion": "bends PO₄ groups"}, {"frequency_cm-1": 605, "symmetry": "Bu (⊥ b)", "relative_intensity": 22, "raman_active": false, "kinetic_energy": "O 82%, P 17%", "motion": "bends PO₄ groups"}, {"frequency_cm-1": 612, "symmetry": "Au (∥ b)", "relative_intensity": 0, "raman_active": false, "kinetic_energy": "O 81%, P 19%", "motion": "bends PO₄ groups"}, {"frequency_cm-1": 624, "symmetry": "Au (∥ b)", "relative_intensity": 17, "raman_active": false, "kinetic_energy": "O 77%, P 21%", "motion": "bends PO₄ groups"}, {"frequency_cm-1": 635, "symmetry": "Bg", "relative_intensity": null, "raman_active": true, "kinetic_energy": "O 78%, P 18%", "motion": "bends PO₄ groups"}, {"frequency_cm-1": 637, "symmetry": "Ag", "relative_intensity": null, "raman_active": true, "kinetic_energy": "O 79%, P 19%", "motion": "bends PO₄ groups"}, {"frequency_cm-1": 658, "symmetry": "Bu (⊥ b)", "relative_intensity": 20, "raman_active": false, "kinetic_energy": "O 78%", "motion": "bends PO₄ groups"}, {"frequency_cm-1": 923, "symmetry": "Au (∥ b)", "relative_intensity": 12, "raman_active": false, "kinetic_energy": "O 67%, P 33%", "motion": "stretches P–O antisymmetrically"}, {"frequency_cm-1": 931, "symmetry": "Bu (⊥ b)", "relative_intensity": 100, "raman_active": false, "kinetic_energy": "O 64%, P 36%", "motion": "stretches P–O antisymmetrically"}, {"frequency_cm-1": 940, "symmetry": "Ag", "relative_intensity": null, "raman_active": true, "kinetic_energy": "O 68%, P 32%", "motion": "stretches P–O antisymmetrically"}, {"frequency_cm-1": 942, "symmetry": "Bg", "relative_intensity": null, "raman_active": true, "kinetic_energy": "O 66%, P 34%", "motion": "stretches P–O antisymmetrically"}, {"frequency_cm-1": 956, "symmetry": "Bu (⊥ b)", "relative_intensity": 72, "raman_active": false, "kinetic_energy": "O 75%, P 24%", "motion": "stretches P–O"}, {"frequency_cm-1": 957, "symmetry": "Au (∥ b)", "relative_intensity": 0, "raman_active": false, "kinetic_energy": "O 82%, P 18%", "motion": "stretches P–O"}, {"frequency_cm-1": 961, "symmetry": "Bg", "relative_intensity": null, "raman_active": true, "kinetic_energy": "O 88%", "motion": "stretches P–O"}, {"frequency_cm-1": 964, "symmetry": "Ag", "relative_intensity": null, "raman_active": true, "kinetic_energy": "O 87%", "motion": "stretches P–O"}, {"frequency_cm-1": 973, "symmetry": "Au (∥ b)", "relative_intensity": 13, "raman_active": false, "kinetic_energy": "O 67%, P 33%", "motion": "stretches P–O antisymmetrically"}, {"frequency_cm-1": 979, "symmetry": "Bu (⊥ b)", "relative_intensity": 67, "raman_active": false, "kinetic_energy": "O 77%, P 22%", "motion": "stretches P–O"}, {"frequency_cm-1": 1009, "symmetry": "Ag", "relative_intensity": null, "raman_active": true, "kinetic_energy": "O 66%, P 34%", "motion": "stretches P–O antisymmetrically"}, {"frequency_cm-1": 1013, "symmetry": "Bg", "relative_intensity": null, "raman_active": true, "kinetic_energy": "O 67%, P 33%", "motion": "stretches P–O antisymmetrically"}, {"frequency_cm-1": 1171, "symmetry": "Au (∥ b)", "relative_intensity": 98, "raman_active": false, "kinetic_energy": "O 64%, P 36%", "motion": "stretches P–O antisymmetrically"}, {"frequency_cm-1": 1171, "symmetry": "Ag", "relative_intensity": null, "raman_active": true, "kinetic_energy": "O 61%, P 39%", "motion": "stretches P–O antisymmetrically"}, {"frequency_cm-1": 1175, "symmetry": "Bu (⊥ b)", "relative_intensity": 0, "raman_active": false, "kinetic_energy": "O 61%, P 39%", "motion": "stretches P–O antisymmetrically"}, {"frequency_cm-1": 1221, "symmetry": "Bg", "relative_intensity": null, "raman_active": true, "kinetic_energy": "O 61%, P 38%", "motion": "stretches P–O antisymmetrically"}]}, "ground_state": {"method": "r²SCAN+U", "program": "dft", "energy_above_hull_meV_per_atom": 12, "magnetic_order": "antiferromagnetic"}, "notes_on_the_results": {"notes": ["The second strongest line, at 1171 cm⁻¹, is 98% as strong as the strongest, so a small error could make them change places.", "The Born charges, as means over directions and each element's atoms, are 2.26 for Cr, 3.92 for P, −1.83 for O and −1.10 for Br. A line's dipole needn't follow from the mean Born charges, since their principal values run from 1.53 to 2.65 for Cr, from −2.88 to −1.00 for O and from −1.47 to −0.66 for Br."]}, "run_times": {"this_property": ["r²SCAN+U finite-difference Γ-point phonons with their ground state (64 atoms, 3×3×3 k-mesh, spin-polarised): 3.3 h on 16 vCPUs (Intel Xeon).", "r²SCAN+U single point with Berry-phase polarisation, 97 runs (64 atoms, 48 k-points, spin-polarised): 2.0 to 9.3 min each on 16 vCPUs, summing to 8.8 h.", "HSE06 single point (64 atoms, 4 k-points, spin-polarised): 36 min on 16 vCPUs (Intel Xeon).", "HSE06 DFPT permittivity and Born charges with their ground state (64 atoms, 4 k-points, further k-points of its own for the field's response, spin-polarised): 25 min on 32 vCPUs (Intel Xeon).", "Together these used 216 vCPU-hours."]}}